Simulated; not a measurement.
{"formula": "Cs3AgHg2Cl8", "space_group": "P-3m1", "property": "electric field gradients and quadrupole couplings", "method": {"name": "r²SCAN+rVV10", "program": "dft", "known_error": "These runs use's own PAW data, which differ from the ground state's."}, "notes": ["The gradients are for atoms at rest. Vzz is the tensor's principal value of largest size. A coupling is the size of eQVzz/h, for the isotope's tabulated quadrupole moment Q (Stone, IAEA, INDC(NDS)-0833, 2021). A site's number counts its element's sites in the structure's order.", "Spin–orbit coupling is left out, which can move the gradients at and beside Hg. In our tests it moved some heavy elements' by next to nothing, and Bi's in Bi₂Se₃ by over half.", "We haven't compared a gradient at Hg with measurement, so the known error doesn't cover it.", "The remaining notes are on the crystal's structure and ground state.", "r²SCAN+rVV10 puts Cu's and Ag's filled d levels too high, so such a compound's gap is typically 1 to 2 eV too narrow, and can close."], "structure": {"cell": {"a": 7.286, "c": 9.787}, "sites": [["Cs", "1a", 0, 0, 0], ["Cs", "2d", "1/3", "2/3", 0.3936], ["Ag", "1b", 0, 0, 0.5], ["Hg", "2d", "1/3", "2/3", 0.8128], ["Cl", "2d", "1/3", "2/3", 0.0575], ["Cl", "6i", 0.1602, 0.8398, 0.6798]], "relaxed_in": "r²SCAN+rVV10", "starting_structure": "a calculated one from the Alexandria database"}, "values": {"sites": {"Cs1": {"Vzz_1e21_V_per_m2": -7.01, "asymmetry": 0.0, "isotope": "133Cs", "quadrupole_coupling_size_MHz": 0.582, "highest_NQR_line_MHz": 0.125}, "Cs2": {"Vzz_1e21_V_per_m2": -2.21, "asymmetry": 0.0, "isotope": "133Cs", "quadrupole_coupling_size_MHz": 0.184, "highest_NQR_line_MHz": 0.039}, "Ag": {"Vzz_1e21_V_per_m2": -2.51, "asymmetry": 0.0}, "Hg": {"Vzz_1e21_V_per_m2": -21.0, "asymmetry": 0.0, "Vzz_axis": "along c (towards a neighbouring Cl)", "isotope": "201Hg", "quadrupole_coupling_size_MHz": 197, "highest_NQR_line_MHz": 98.4}, "Cl1": {"Vzz_1e21_V_per_m2": 18.3, "asymmetry": 0.0, "isotope": "35Cl", "quadrupole_coupling_size_MHz": 36.2, "highest_NQR_line_MHz": 18.1}, "Cl2": {"Vzz_1e21_V_per_m2": 14.8, "asymmetry": 0.01, "isotope": "35Cl", "quadrupole_coupling_size_MHz": 29.3, "highest_NQR_line_MHz": 14.6}}}, "ground_state": {"method": "r²SCAN+rVV10", "program": "dft", "energy_above_hull_meV_per_atom": 32, "magnetic_order": "none"}, "run_times": {"this_property": ["r²SCAN+rVV10 single point with electric field gradients (14 atoms, 100 k-points): 31 s on 4 vCPUs (Intel Xeon)."]}}